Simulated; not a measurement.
{"formula": "CuCd2V2O8", "space_group": "P-1", "property": "orbital make-up of the electronic states", "method": {"name": "r²SCAN+U (U = 3 eV on Cu and 1 eV on V), with Löwdin's projections of the states", "program": "our DFT code", "known_error": "In our tests on eleven compounds of Cr to Ni, VASP's U, which acts on other orbitals than our DFT code's, gave the d states 1 to 9 points more of the valence edge, in one made the lowest empty state another band's, and moved the d states' centre up by up to 0.4 eV and the anion's p down by up to 0.6 in the five where those were compared, while another choice of orbitals often changes a share by 10 to 60% of itself."}, "notes": ["Our DFT code projects the states on free atoms' orbitals, made orthogonal by Löwdin's method, and our own script averages over energy, so counts and shares are approximate.", "A shell's centre is the mean energy of the middle 80% of its filled states, over all its element's atoms, and its marks are the means around their 10% and 90% points. Its count includes its share of the bonds, so a formally empty shell has one too.", "What a shell has below the lowest energy that is counted, as in the 2s bands of N, O and F, is left out, so its count can be short.", "In our tests against measurement (in arXiv:1505.05245 and arXiv:2007.11150), r²SCAN put the d states of Zn and Cd 1.6 to 3.2 eV too high.", "Energies are from the valence-band top, and states are counted down to −12 eV, or −17 for Cd 4d. A shell may have gaps between its marks, so its centre is a mean and needn't be a level. Weight in a distant band can pull a mark far out, and the centre too.", "The U lowers the filled states of the shell that it acts on and raises the empty ones, so these figures depend on its size.", "The shares of the highest filled and the lowest empty state are means over any states that are degenerate with them. Those within 0.3 eV can differ, since a flatter band nearby can outweigh that state.", "The rest of the states lies in shells that aren't named, such as most elements' outer s, or in no orbital, as between the atoms. Most metals' empty p shells aren't projected on, so their neighbours' counts and shares take in part of that weight.", "The remaining notes are on the crystal's structure and ground state.", "In our tests on ten oxides and oxychlorides of divalent Cu, the gap in r²SCAN with a U missed measured ones by 0.4 eV on average, and was from 1.0 too narrow to 0.4 too wide.", "r²SCAN+U can choose the wrong magnetic order, or give one to a crystal that really has none."], "caution": "The crystal's structure or ground state is in some doubt; see the notes after the results.", "structure": {"cell": {"a": 5.338, "b": 5.355, "c": 6.693, "alpha": 70.6, "beta": 79.09, "gamma": 71.07}, "sites": [["Cu", "1a", 0, 0, 0], ["Cd", "2i", 0.2358, 0.5247, 0.6649], ["V", "2i", 0.3856, 0.1472, 0.2222], ["O", "2i", 0.1924, 0.3676, 0.3586], ["O", "2i", 0.2244, 0.2166, 0.9982], ["O", "2i", 0.2991, 0.8006, 0.8394], ["O", "2i", 0.3919, 0.819, 0.3729]], "relaxed_in": "r²SCAN+U (U = 3 eV on Cu and 1 eV on V)", "starting_structure": "a calculated one from the Open Quantum Materials Database"}, "values": {"filled_shells": {"Cu 3d": {"electrons_per_atom": 9.2, "centre_eV": -3.39, "lower_mark_eV": -5.3, "upper_mark_eV": -1.5}, "Cd 4d": {"electrons_per_atom": 9.9, "centre_eV": -6.46, "lower_mark_eV": -6.8, "upper_mark_eV": -4.5}, "V 3d": {"electrons_per_atom": 2.9, "centre_eV": -3.34, "lower_mark_eV": -5.1, "upper_mark_eV": -1.8}, "O 2p": {"electrons_per_atom": 5.0, "centre_eV": -2.5, "lower_mark_eV": -5.0, "upper_mark_eV": -0.7}}, "shares_within_0.3_eV_of_the_valence_band_top_percent": {"O 2p": 76, "Cu 3d": 16, "V 3d": 4, "Cd 4d": 2, "the rest": 3}, "shares_within_0.3_eV_of_the_conduction_band_bottom_percent": {"Cu 3d": 54, "O 2p": 23, "V 3d": 17, "the rest": 6}, "shares_of_the_highest_filled_state_percent": {"O 2p": 78, "Cu 3d": 15, "V 3d": 3, "Cd 4d": 2, "the rest": 2}, "shares_of_the_lowest_empty_state_percent": {"Cu 3d": 54, "O 2p": 21, "V 3d": 19, "the rest": 6}}, "ground_state": {"method": "r²SCAN+U", "program": "our DFT code", "energy_above_hull_meV_per_atom": 17, "magnetic_order": "antiferromagnetic"}, "notes_on_the_results": {"notes": ["The remaining notes are on the crystal's structure and ground state.", "The electrons with a U may settle in several states, and this is the lowest that a search found in this cell."]}, "run_times": {"this_property": ["Our DFT code, r²SCAN+U single point with density of states (26 atoms, 60 k-points, 630-point k-mesh for the density of states, spin-polarised): 3.0 min on 16 vCPUs (Intel Xeon)."]}}